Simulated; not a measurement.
{"formula": "Tl2CdBr8", "space_group": "C2/m", "property": "relaxed structure and formation energy", "method": {"name": "r²SCAN+rVV10", "program": "dft", "known_error": "On crystals of molecules or chains in our tests, it missed measured formation enthalpies by 0.07 eV per atom and volumes by 3% on average. Its competing phases and elements may have used any of our builds. Put on one zero, their energies agreed within 0.13 meV per atom in nine of ten, but about one magnetic run in fifty ended in another state."}, "notes": ["A learned potential took the relaxation's first steps, and DFT finished it. No distortion of lower symmetry was looked for, except any that an order of spins or orbitals brings, so the crystal may be unstable against one.", "The values with spin–orbit coupling rest on a further run, with no atom moved. All the others leave it out.", "The hull is built from a list of measured and predicted phases of these elements, in the same method. Most of those were relaxed by a learned potential and then loosely by DFT, which in a few left the potential's cell as it was.", "Without spin–orbit coupling, which lowers free atoms of Tl, Pb, Bi and Po, the cohesive energy is too high.", "A label such as Br1 counts that element's sites, in the structure's order.", "The formation energy is relative to hcp Tl, hcp Cd and solid Br₂.", "The gap of a halide in r²SCAN+rVV10 is typically 25 to 35% too narrow, by our tests."], "caution": "Some of these results are doubtful; see the notes after them.", "structure": {"cell": {"a": 14.111, "b": 7.842, "c": 6.628, "beta": 86.38}, "sites": [["Tl", "4i", 0.1792, 0, 0.3896], ["Cd", "2a", 0, 0, 0], ["Br", "4i", 0.1792, 0, 0.784], ["Br", "4i", 0.3528, 0, 0.2667], ["Br", "8j", 0.0751, 0.2454, 0.2449]], "relaxed_in": "r²SCAN+rVV10", "before_relaxation": {"source": "a calculated one from the Alexandria database", "space_group": "C2/m", "cell": {"a": 17.991, "b": 7.697, "c": 6.842, "beta": 95.04}, "sites": [["Tl", "4i", 0.1496, 0, 0.44], ["Cd", "2a", 0, 0, 0], ["Br", "4i", 0.1415, 0, 0.8206], ["Br", "4i", 0.2854, 0, 0.3555], ["Br", "8j", 0.0657, 0.2497, 0.2549]]}}, "values": {"formation_energy_eV_per_atom": -0.656, "energy_above_hull_meV_per_atom": 49, "cohesive_energy_eV_per_atom": 2.28, "band_gap_eV": 1.54, "gap_is_direct": false, "least_direct_gap_eV": 1.55, "density_g_per_cm3": 5.27, "volume_Å3_per_atom": 33.27, "magnetic_order": "none", "formation_energy_with_spin_orbit_eV_per_atom": -0.648, "band_gap_with_spin_orbit_eV": 1.46, "least_direct_gap_with_spin_orbit_eV": 1.46, "dimensions_of_bonding": 1, "is_polar": false, "nearest_neighbours_Å": {"Tl–Br": 2.53, "Cd–Br": 2.77}, "neighbours": {"Tl": "4 Br (1 at 2.53, 1 at 2.61 and 2 at 2.64 Å) [TlBr₄ tetrahedron, angles 94 to 116°]", "Cd": "6 Br (4 at 2.77 and 2 at 2.83 Å) [CdBr₆ octahedron, angles 86 to 94°]", "Br1": "1 Tl at 2.61 Å and 1 Cd at 2.83 Å (Tl–Br–Cd 117°)", "Br2": "1 Tl at 2.53 Å", "Br3": "1 Tl at 2.64 Å and 1 Cd at 2.77 Å (Tl–Br–Cd 87°)"}, "shortest_distances_of_other_pairs_Å": {"Tl–Cd": 3.73}, "lowest_mixture_of_other_formulas": [{"formula": "TlBr3", "space_group": "C2/m", "share_of_atoms": 0.727, "formation_energy_eV_per_atom": -0.577, "structure_is_by_analogy": true}, {"formula": "CdBr2", "space_group": "P6_3mc", "share_of_atoms": 0.273, "formation_energy_eV_per_atom": -1.048, "structure_is_from": "the Materials Project"}], "energy_above_that_mixture_meV_per_atom": 49}, "notes_on_the_results": {"notes": ["The crystal's relaxation moved far from the starting structure.", "Through its 4 Br, Tl shares an edge with 1 Cd, and a corner with 1 Cd. Through its 6 Br, Cd shares edges with 2 Tl, and corners with 2 Tl.", "The strongest bonds, judged by their lengths, form chains, and the shortest contact between those is Br–Br at 3.71 Å.", "No moments survive from a start with parallel spins.", "The band gap is indirect, from a point near k = (0.34, 0, −0.04) to Γ. At their nearest, the two edges' k-points lie 0.16 Å⁻¹ apart. The least direct gap lies at Γ. Here k is in the reciprocal axes of the conventional cell."]}, "run_times": {"relaxation_and_ground_state": ["The learned potential PET-MAD, first guess at the structure, which DFT may not use (11 atoms): 15 s on 4 vCPUs (AMD EPYC).", "r²SCAN+rVV10 single point, 2 runs (11 atoms, 24 k-points): 9 s and 16 s (spin-polarised) on 4 vCPUs (Intel Xeon).", "r²SCAN+rVV10 relaxation, 3 runs (11 atoms): from 6 s (120 k-points, 2 steps) to 24 s (24 k-points, 12 steps) on 16 vCPUs, summing to 44 s.", "r²SCAN+rVV10 single point with band energies (11 atoms, 30 k-points, bands at 67 k-points): 9 s on 16 vCPUs (Intel Xeon).", "r²SCAN+rVV10 single point with band energies, 2 runs (11 atoms, 30 k-points): 12 s (bands at 10 k-points) and 19 s (bands at 15 k-points) on 4 vCPUs (Intel Xeon).", "r²SCAN+rVV10+SOC single point with band energies (11 atoms, 24 k-points, bands at 12 k-points): 18 s on 16 vCPUs (Intel Xeon).", "Together these used 24 vCPU-minutes."]}}